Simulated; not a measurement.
{"formula": "Li3UN3", "space_group": "Pm-3m", "property": "relaxed structure and formation energy", "method": {"name": "r²SCAN", "program": "dft", "known_error": "On compounds of Pa to Cm in our tests, with or without rVV10, it missed over 50 measured formation enthalpies by 0.07 to 0.08 eV per atom and 147 volumes by 2.2% on average. Its competing phases and elements may have used any of our builds. Put on one zero, their energies agreed within 0.13 meV per atom in nine of ten, but about one magnetic run in fifty ended in another state."}, "notes": ["A learned potential took the relaxation's first steps, and DFT finished it. No distortion of lower symmetry was looked for, except any that an order of spins or orbitals brings, so the crystal may be unstable against one.", "The values with spin–orbit coupling rest on a further run, with no atom moved. All the others leave it out. With Pa to Cm we haven't tested the coupling's effect on the formation energy against measurement, and it can differ much between functionals and between programs.", "The hull is built from a list of measured and predicted phases of these elements, in the same method. Most of those were relaxed by a learned potential and then loosely by DFT, which in a few left the potential's cell as it was.", "In our tests the cohesive energies of Th to Cm missed by up to 1 eV per atom.", "The formation energy is relative to bcc Li, α-U and N₂ molecules.", "Our list of phases has no other structure of this formula, so none was compared.", "In our tests against measurement, r²SCAN bound U₂N₃ too strongly, by 0.12 to 0.15 eV per atom, though it had UN's formation energy right.", "Uranium has no stable isotope, so this crystal is radioactive.", "Its two gaps alone don't show whether spin–orbit coupling has inverted the bands.", "With spin–orbit coupling a gap in r²SCAN is usually too narrow, unless the bands are inverted, so it needn't be nearer the real one than the gap without."], "caution": "Some of these results are doubtful; see the notes after them.", "structure": {"cell": {"a": 4.359}, "sites": [["Li", "3c", 0, 0.5, 0.5], ["U", "1a", 0, 0, 0], ["N", "3d", 0.5, 0, 0]], "relaxed_in": "r²SCAN", "before_relaxation": {"source": "a calculated one from the Open Quantum Materials Database", "space_group": "Pm-3m", "cell": {"a": 4.356}, "sites": [["Li", "3c", 0, 0.5, 0.5], ["U", "1a", 0, 0, 0], ["N", "3d", 0.5, 0, 0]]}}, "values": {"formation_energy_eV_per_atom": -1.157, "energy_above_hull_meV_per_atom": 0, "cohesive_energy_eV_per_atom": 4.67, "band_gap_eV": 0.31, "gap_is_direct": true, "least_direct_gap_eV": 0.31, "density_g_per_cm3": 6.03, "volume_Å3_per_atom": 11.83, "magnetic_order": "none", "formation_energy_with_spin_orbit_eV_per_atom": -1.185, "band_gap_with_spin_orbit_eV": 0.17, "least_direct_gap_with_spin_orbit_eV": 0.29, "dimensions_of_bonding": 3, "is_polar": false, "nearest_neighbours_Å": {"Li–N": 2.18, "U–N": 2.18}, "neighbours": {"Li": "4 N at 2.18 Å [LiN₄ square]", "U": "6 N at 2.18 Å [UN₆ octahedron]", "N": "4 Li at 2.18 Å and 2 U at 2.18 Å"}, "shortest_distances_of_other_pairs_Å": {"Li–Li": 3.08, "Li–U": 3.08}, "lowest_mixture_of_other_formulas": [{"formula": "LiUN2", "space_group": "I4_1/amd", "share_of_atoms": 0.476, "formation_energy_eV_per_atom": -1.425, "structure_is_from": "the Materials Project"}, {"formula": "Li12UN6", "space_group": "R-3", "share_of_atoms": 0.452, "formation_energy_eV_per_atom": -0.75, "structure_is_by_analogy": true}, {"formula": "LiN2", "space_group": "P6_3/mmc", "share_of_atoms": 0.071, "formation_energy_eV_per_atom": -0.28, "structure_is_from": "our own calculations"}], "energy_above_that_mixture_meV_per_atom": -119}, "notes_on_the_results": {"notes": ["With a gap as narrow as this crystal's, r²SCAN can put the wrong valley lowest, as it does in Ge.", "Through its 4 N, Li shares edges with 4 U, and corners with 12 Li (Li–N–Li 90 to 180°). Through its 6 N, U shares edges with 12 Li, and corners with 6 U (U–N–U 180°).", "The relaxed crystal is itself among the listed phases, one from OQMD.", "No moments survive from a start with parallel spins.", "The band gap is direct, at R.", "In r²SCAN, a gap as narrow as this crystal's is often half the real one, or less."]}, "run_times": {"relaxation_and_ground_state": ["The learned potential PET-OMat, first guess at the structure, which DFT may not use (7 atoms): 8 s on 4 vCPUs (AMD EPYC).", "r²SCAN single point, 6 runs (7 atoms): from 3 s (432 k-points) to 5 s (128 k-points, spin-polarised, light settings) on 4 vCPUs (AMD EPYC), summing to 24 s.", "r²SCAN relaxation (7 atoms, 256 k-points, 4 steps): 5 s on 4 vCPUs (AMD EPYC).", "r²SCAN single point with band energies, 3 runs (7 atoms, 256 k-points): from 4 s (bands at 69 k-points) to 5 s (bands at 9 k-points) on 4 vCPUs (AMD EPYC), summing to 14 s.", "r²SCAN+SOC single point with band energies (7 atoms, 128 k-points, bands at 8 k-points): 7 s on 4 vCPUs (AMD EPYC).", "r²SCAN+SOC single point with band energies (7 atoms, 128 k-points, with a search for the band edges over many further k-points): 5 s on 16 vCPUs (AMD EPYC).", "Together these used 5.2 vCPU-minutes."]}}